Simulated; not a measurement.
{"formula": "EuRh2P2", "space_group": "I4/mmm", "property": "surface energy and work function", "of": {"face": "(1 0 1)", "termination": "P, with Rh at 0.50 Å beneath it as cut"}, "method": {"name": "r²SCAN on a slab", "program": "dft", "known_error": "In our r²SCAN tests on four faces of Fe and Ni, work functions were 0.25 to 1.0 eV too low, and Fe's mean surface energy matched measurement; other magnets' are untested."}, "notes": ["The slab was started in the crystal's magnetic order, and no other was tried at the face.", "The surface stress is rough: in our test on one face of a metal, it went from 0.8 to 1.9 N/m with the mesh and the thickness.", "The moments are sizes, for each element's outermost atoms, however deep those lie. Each is within a sphere whose radius is about 0.4 of its atom's shortest bond, so a change in that bond at the face changes the value by that alone.", "The slab is bare and stoichiometric. A learned potential (PET-OMat) chose its cut and starting positions, from which r²SCAN relaxed it. A reconstruction may have been missed, and no other thickness was tried.", "The remaining notes are on the crystal's structure and ground state.", "A real form can lie above another if it is made at high pressure or temperature. DFT can also misrank two forms, as r²SCAN puts rutile above anatase, and hcp Co above bcc.", "r²SCAN can make the volume of a compound of divalent Eu 5% too small.", "r²SCAN puts europium's filled 4f states too high, which often closes a gap.", "r²SCAN can choose the wrong magnetic order in a metal."], "structure": {"cell": {"a": 4.014, "c": 9.911}, "sites": [["Eu", "2a", 0, 0, 0], ["Rh", "4d", 0, 0.5, 0.25], ["P", "4e", 0, 0, 0.3846]], "relaxed_in": "r²SCAN", "starting_structure": "a calculated one from the Materials Project", "slab": {"atoms": 30, "thickness_A": 11.2, "surface_cell": {"a": 4.01, "b": 10.69, "gamma": 90.0}}}, "values": {"surface_energy_J_per_m2": 0.95, "work_function_eV": 4.62, "tensile_surface_stress_averaged_over_directions_N_per_m": -0.5, "outer_atoms_move_out_from_slab_middle_A": {"P": 0.02}, "moment_within_spheres_of_topmost_atoms_μB": {"Eu": 6.74}, "their_moment_within_spheres_in_the_crystal_μB": {"Eu": 6.65}}, "ground_state": {"method": "r²SCAN", "program": "dft", "energy_above_hull_meV_per_atom": 70, "magnetic_order": "antiferromagnetic"}, "notes_on_the_results": {"notes": ["The cut breaks 18.6 Eu–P (3.06 Å), 9.3 Eu–Rh (3.19 Å), 9.3 Rh–P (2.41 Å), 9.3 Rh–Rh (2.84 Å) and 4.7 P–P (2.29 Å) bonds per nm², for the two new faces together.", "Another cut of this face gives 1.23 J/m².", "The remaining notes are on the crystal's structure and ground state.", "The crystal lies 70 meV per atom above another structure of this formula, one built by analogy with a form of EuIr₂P₂, in space group P3_221."]}, "run_times": {"this_property": ["The learned potential PET-OMat, first guess at the structure, which DFT may not use (10 atoms): 14 s on 4 vCPUs (AMD EPYC).", "The learned potential PET-OMat, screening and relaxations of candidate slabs, 3 runs (at most 96 atoms): from 23 s (1 face) to 2.0 min (12 faces) on 16 vCPUs (Intel Xeon), summing to 3.1 min.", "r²SCAN relaxation in a fixed cell, 5 runs (spin-polarised, cell with vacuum): from 37 s (20 atoms, 81 k-points, 5 steps) to 6.5 min (60 atoms, 18 k-points, 7 steps) on 16 vCPUs, summing to 13 min.", "r²SCAN single point, 10 runs (spin-polarised): from 15 s (10 atoms, 1,372 k-points) to 6.1 min (60 atoms, 42 k-points, cell with vacuum) on 16 vCPUs, summing to 16 min.", "Together these used 8.5 vCPU-hours.", "These runs were for 5 cuts of its faces together."]}}